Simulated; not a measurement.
{"formula": "C11H10N4O3", "space_group": "P-1", "property": "band gap", "method": {"name": "HSE06, without phonons or spin–orbit coupling, but for the values that name the coupling", "program": "dft", "known_error": ""}, "notes": ["HSE06's band edges were sought on its k-mesh, at points where the ground state's bands lie at or near their edges, and where its own levels pointed to a narrower gap. So a place that symmetry doesn't fix is usually taken from those bands, and is only rough.", "Coordinates of k are in the reciprocal axes of the conventional cell."], "values": {"band_gap_eV": 3.77, "gap_type": "indirect, but nearly direct", "valence_top_at": "near k = (0.23, 0.18, 0.45)", "conduction_bottom_at": "near k = (−0.16, 0.35, 0.19)", "least_direct_gap_eV": 3.78, "least_direct_gap_at": "zone-boundary point k = (0, 0.5, 0)", "band_gap_with_spin_orbit_eV": 3.77}, "structure": {"cell": {"a": 7.719, "b": 7.884, "c": 10.121, "alpha": 75.41, "beta": 76.74, "gamma": 61.11}, "sites": [["C", "2i", 0.0007, 0.4402, 0.1841], ["C", "2i", 0.0249, 0.4295, 0.7359], ["C", "2i", 0.0769, 0.803, 0.8699], ["C", "2i", 0.1101, 0.6647, 0.7772], ["C", "2i", 0.2425, 0.6384, 0.6556], ["C", "2i", 0.238, 0.8899, 0.3305], ["C", "2i", 0.2597, 0.5077, 0.5787], ["C", "2i", 0.3305, 0.1271, 0.3891], ["C", "2i", 0.3623, 0.9806, 0.3031], ["C", "2i", 0.4109, 0.7242, 0.1525], ["C", "2i", 0.4669, 0.1834, 0.8768], ["H", "2i", 0.0569, 0.6565, 0.2413], ["H", "2i", 0.1056, 0.4198, 0.0912], ["H", "2i", 0.1154, 0.9229, 0.4135], ["H", "2i", 0.1717, 0.9795, 0.9089], ["H", "2i", 0.1722, 0.298, 0.5584], ["H", "2i", 0.3209, 0.8561, 0.7719], ["H", "2i", 0.3301, 0.7186, 0.6203], ["H", "2i", 0.3551, 0.4795, 0.4819], ["H", "2i", 0.3477, 0.2111, 0.9621], ["H", "2i", 0.4325, 0.6189, 0.091], ["O", "2i", 0.064, 0.1646, 0.0356], ["O", "2i", 0.1852, 0.1584, 0.4851], ["O", "2i", 0.4419, 0.208, 0.3606], ["N", "2i", 0.1535, 0.4066, 0.6204], ["N", "2i", 0.2008, 0.8827, 0.8467], ["N", "2i", 0.2633, 0.7605, 0.2561], ["N", "2i", 0.4899, 0.0566, 0.8013]], "relaxed_in": "r²SCAN+rVV10", "starting_structure": "a measured one from the Crystallography Open Database"}, "ground_state": {"method": "r²SCAN+rVV10", "program": "dft", "energy_above_hull_meV_per_atom": 219, "band_gap_eV": 2.59, "magnetic_order": "none"}, "notes_on_the_results": {"notes": ["Spin–orbit coupling doesn't change the gap in r²SCAN on this structure, and so is taken not to change HSE06's.", "The remaining notes are on the crystal's structure and ground state.", "Its volume ends 5% smaller than in the measured structure from which it began. The calculation leaves out thermal and zero-point expansion."]}, "run_times": {"this_property": ["HSE06 single point with band energies (56 atoms, 18 k-points, bands at 9 k-points): 89 s on 32 vCPUs (Intel Xeon).", "r²SCAN single point, 2 runs (56 atoms): 7 s (18 k-points) and 21 s (80 k-points) on 16 vCPUs (Intel Xeon).", "r²SCAN single point with band energies, 3 runs (56 atoms, 18 k-points): from 16 s (bands at 15 k-points) to 37 s (bands at 91 k-points) on 16 vCPUs (Intel Xeon), summing to 71 s.", "r²SCAN+SOC single point with band energies (56 atoms, 18 k-points, with a search for the band edges over many further k-points): 60 s on 16 vCPUs (Intel Xeon).", "Together these used 90 vCPU-minutes.", "Of these, the runs added for a study of the band edges with spin–orbit coupling (methods run: r²SCAN, r²SCAN+SOC) used 42 vCPU-minutes.", "A calculation may also rest on runs that weren't added for it."]}}